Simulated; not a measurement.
{"formula": "GdTlPo2", "space_group": "R-3m", "property": "electric field gradients and quadrupole couplings", "method": {"name": "r²SCAN+rVV10", "program": "dft", "known_error": "In our tests on 74 crystals, none a known magnet or with a U, 83 quadrupole couplings lay typically 10% from the measured ones, but small ones can be far off, and in four salts with nearly degenerate d orbitals Fe's Mössbauer splittings were mostly 1.6 to 3 times too large."}, "notes": ["The gradients are for atoms at rest. Vzz is the tensor's principal value of largest size. A coupling is the size of eQVzz/h, for the isotope's tabulated quadrupole moment Q (Stone, IAEA, INDC(NDS)-0833, 2021).", "Spin–orbit coupling is left out, which can move the gradients at and beside Gd, Tl and Po. In our tests it moved some heavy elements' by next to nothing, and Bi's in Bi₂Se₃ by over half.", "The gradient at Gd is less sure than the known error says: in our tests on three metals, Gd's was 0.4 to 1.6 times the measured one.", "We haven't compared a gradient at Tl and Po with measurement, so the known error doesn't cover it.", "The gradients are those of the magnetic state, whose order, uneven filling of the orbitals or slight distortion can give a site a gradient or an asymmetry that the structure's symmetry forbids. Where it makes a site's atoms differ, the largest is given. An NQR line leaves out the hyperfine field of that order, which would split it.", "The remaining notes are on the crystal's structure and ground state.", "Nearly all the compounds of Po from which the hull is built are copies of like elements' compounds, so a missing competing phase is likelier than usual.", "The ground state's two gaps alone don't show whether spin–orbit coupling has inverted the bands.", "Without spin–orbit coupling, the gap in r²SCAN+rVV10 of a compound of Pb, Bi or Po can be far wider than the real one, as it is in PbTe and Bi₂Te₃.", "With spin–orbit coupling a gap in r²SCAN+rVV10 is usually too narrow, unless the bands are inverted, so it needn't be nearer the real one than the gap without.", "r²SCAN+rVV10 can choose the wrong magnetic order, or give one to a crystal that really has none."], "values": {"sites": {"Gd": {"Vzz_1e21_V_per_m2": -0.72, "asymmetry": 0.17, "Vzz_axis": "along c", "isotope": "155Gd", "quadrupole_coupling_size_MHz": 22.2, "highest_NQR_line_MHz": 11.2}, "Tl": {"Vzz_1e21_V_per_m2": -2.65, "asymmetry": 0.01}, "Po": {"Vzz_1e21_V_per_m2": 8.71, "asymmetry": 0.01}}}, "structure": {"cell": {"a": 4.54, "c": 24.64}, "sites": [["Gd", "3a", 0, 0, 0], ["Tl", "3b", 0, 0, 0.5], ["Po", "6c", 0, 0, 0.2592]], "relaxed_in": "r²SCAN+rVV10", "starting_structure": "a guess, made by putting other elements into another crystal's structure, with its cell estimated from like compounds, by learned potentials and a fit to DFT's volumes"}, "ground_state": {"method": "r²SCAN+rVV10", "program": "dft", "energy_above_hull_meV_per_atom": 0, "magnetic_order": "antiferromagnetic"}, "run_times": {"this_property": ["r²SCAN+rVV10 single point with electric field gradients (8 atoms, 128 k-points, spin-polarised): 65 s on 16 vCPUs (Intel Xeon)."]}}